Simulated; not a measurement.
{"formula": "YIrPtGe2", "space_group": "P4/nmm", "property": "Bader charges", "method": {"name": "r²SCAN, with Bader's analysis of the density", "program": "our DFT code", "known_error": "In our tests on over 100 crystals, our DFT code's and VASP's mean charges of an element differed by 0.01 e in the median, and by about 0.3 e at most, in perchlorates, where our DFT code's match a calculation with all the electrons."}, "notes": ["A Bader charge is not an oxidation state: in a salt it's usually smaller, and in an alloy it also counts how the atoms share the space.", "Our own script averages the atoms' charges, and gives any maximum of the density on a bond between two like atoms of a non-metal or metalloid to those atoms.", "Electrons between the atoms, as in an electride, count as an atom's unless the density has a maximum there.", "The values leave out spin–orbit coupling."], "values": {"mean_charges_e": {"Y": 1.84, "Ir": -0.96, "Pt": -1.47, "Ge": 0.3}, "mean_basin_volumes_Å3": {"Y": 15.2, "Ir": 20.9, "Pt": 24.1, "Ge": 14.9}}, "structure": {"origin_choice": 2, "cell": {"a": 4.161, "c": 10.406}, "sites": [["Y", "2c", 0.25, 0.25, 0.2444], ["Ir", "2a", 0.75, 0.25, 0], ["Pt", "2c", 0.25, 0.25, 0.638], ["Ge", "2b", 0.75, 0.25, 0.5], ["Ge", "2c", 0.25, 0.25, 0.8714]], "relaxed_in": "r²SCAN", "starting_structure": "a calculated one from the Open Quantum Materials Database"}, "ground_state": {"method": "r²SCAN", "program": "our DFT code", "energy_above_hull_meV_per_atom": 0, "magnetic_order": "none"}, "run_times": {"this_property": ["Our DFT code, r²SCAN single point with Bader charges (10 atoms, 486 k-points): 34 s on 4 vCPUs (AMD EPYC)."]}}